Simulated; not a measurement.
{"formula": "LiScO2", "space_group": "I4_1/amd", "property": "point defect", "of": {"defect": "Ni on Sc's site"}, "method": {"name": "r²SCAN supercell at one k-point, searched from several starting structures in PBEsol, corrected for its size, and set against HSE06's band edges", "program": "VASP 6.6.1, with our DFT code for the band edges and the permittivity, and pydefect 0.10.1 for the correction", "known_error": "Twenty-nine levels of Ti to Cu, nearly all in tetrahedral semiconductors, were 0.2 eV from measured ones on average, but both in gaps of over 3.5 eV were 0.8 too high; formation energies were 0.5 eV off for Schottky and Frenkel pairs, nearly all in halides, and a like calculation of neutral oxygen vacancies was 0.8 eV off."}, "notes": ["Charges from +1 to −3 were calculated, in a supercell of 96 atoms whose images lie 10.0 Å apart. There, at one mean-value k-point, away from Γ, VASP relaxed 25 defect structures with PBEsol, and then, with r²SCAN, the best at each charge that the defect held. A relaxation stops, often at its first step in the second functional, once it is predicted to gain under 4 meV more in the first or 8 meV in the second, and that gain is counted. One that runs out of steps may have up to 50 meV left. The size correction (after Kumagai and Oba) uses a static permittivity of 17 to 35 by axis.", "Only the nearest neighbours are listed, so longer bonds may be left out.", "The remaining notes are on the crystal's structure and ground state.", "The gap in r²SCAN is typically 20 to 30% too narrow, by our tests."], "caution": "Some of these results are doubtful; see the notes after them.", "values": {"stable_charges": null, "transition_levels": null, "formation_energy_with_fermi_level_at_valence_band_top_eV": null, "formation_energy_with_fermi_level_in_mid_gap_eV": null}, "structure": {"origin_choice": 2, "cell": {"a": 4.18, "c": 9.277}, "sites": [["Li", "4a", 0, 0.75, 0.125], ["Sc", "4b", 0, 0.25, 0.375], ["O", "8e", 0, 0.25, 0.1461]], "relaxed_in": "r²SCAN", "starting_structure": "a calculated one from the Materials Project"}, "ground_state": {"method": "r²SCAN", "program": "our DFT code", "energy_above_hull_meV_per_atom": 0, "magnetic_order": "none"}, "notes_on_the_results": {"notes": ["The band edges are HSE06's, by our DFT code, 5.8 eV apart. Aligned by the mean electrostatic potential, HSE06's valence-band top lies 0.72 eV below r²SCAN's, and its conduction-band bottom 0.49 eV above r²SCAN's, whose gap is 4.55 eV with the supercell's settings. Unless it is said below, a deep level stays put while those edges move, so its depth changes by that edge's shift.", "The defect's levels aren't settled, since at a charge of −3 a run didn't finish or didn't settle.", "The study goes on without counting those runs of the defect, so none of the numbers below is settled. As the Fermi level rises through the gap, the defect's charge goes from +1 to 0, then −1, then −2. (+1/0) lies 1.63 eV above the valence-band top and 4.13 eV below the conduction-band bottom. (0/−1) lies 2.13 eV above the valence-band top and 3.63 eV below the conduction-band bottom. (−1/−2) lies 5.09 eV above the valence-band top and 0.66 eV below the conduction-band bottom.", "At a charge of −1, with two unpaired electrons and 82% of the atoms' spin on one Ni, it has 6 O at 2.11 Å, where Sc had 6 O at 2.11 Å. At a charge of −2, with one unpaired electron and 85% of the atoms' spin on one Ni, it has 6 O at 2.10 to 2.51 Å, where Sc had 6 O at 2.11 Å. At a charge of 0, with one unpaired electron and 74% of the atoms' spin on one Ni, it has 6 O at 1.89 to 2.09 Å, where Sc had 6 O at 2.11 Å. At a charge of +1, it has 6 O at 1.89 to 1.96 Å, where Sc had 6 O at 2.11 Å.", "Formation energy, not settled: −0.15 eV with the Fermi level in mid-gap (−1.03 eV at the valence-band top and −3.69 eV at the conduction-band bottom), under the conditions of growth that favour the defect most, with chemical potentials, counted from the elements at 0 K, of −1.30 eV for Ni and −8.07 eV for Sc, in equilibrium with solid Li₂NiO₃ from the Materials Project and solid Li₂Ni₃O₅ (structure by analogy). Where the energy is below zero, the defect would form until it had moved the Fermi level.", "At a charge of 0 the defect can capture an electron from the conduction-band bottom, which frees 3.63 eV. Its luminescence isn't settled, since its levels aren't, so these numbers are only for information. The atoms then move, by 1.8 amu^½ Å in mass-weighted distance, and give 1.17 eV to phonons, so the emission peaks at 2.45 eV. Of that relaxation, 0.40 eV is the correction for the cell's size, mostly for the ions' polarisation beyond it. The motion and its forces are only those within the cell. By the forces that set off that motion, the phonons' mean energy is 71 meV, and so the Huang–Rhys factor is 17. That makes the band 0.68 eV wide at half its height in the cold, and 0.73 eV at 300 K. The two states' parabolas cross 1.3 eV up, which is the classical barrier to capture without light. Any error in HSE06's gap passes into these energies.", "At a charge of −3 at least one starting structure didn't settle, or rearranged the whole cell, and is left out. Where Ni has a partly filled d or f shell, its levels are less sure, since r²SCAN misplaces such a shell. Not every starting structure settled in the search for a distortion that traps a hole at a charge of −3, so a lower state at a charge of −2 may have been missed.", "These further numbers aren't settled. At a charge of −2 the search for a trapped hole found one that is bound by 4.99 eV, but its level reached the gap's other edge, where this method can't follow it.", "The remaining notes are on the crystal's structure and ground state.", "Learned potentials relaxed some other structures of this formula and put them higher, and DFT didn't calculate them, so one may still be lower."]}, "run_times": {"this_property": ["Our DFT code, r²SCAN single point (8 atoms, 128 k-points): 4 s on 4 vCPUs (Intel Xeon 6975P-C).", "Our DFT code, HSE06 single point with band energies (8 atoms, 75 k-points, bands at 2 k-points): 14 s on 16 vCPUs (Intel Xeon).", "Our DFT code, r²SCAN single point with band energies (8 atoms, 245 k-points, bands at 4 k-points): 10 s on 4 vCPUs (Intel Xeon).", "Our DFT code, r²SCAN DFPT Γ-point phonons, permittivity and Born charges with their ground state (8 atoms, 128 k-points, further k-points of its own for the field's response): 22 s on 4 vCPUs (AMD EPYC).", "pydefect, finite-size charge corrections, 37 runs: 1 to 8 s each on 4 vCPUs, summing to 2.0 min.", "Its runs, timed or not, include those on the perfect crystal, and any on an element, but not those behind its hull of competing phases."]}}